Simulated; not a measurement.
{"formula": "BaY2CuO5", "space_group": "Pnma", "property": "refractive index and optical absorption", "method": {"name": "r²SCAN by independent particles, moved to HSE06's gap, without excitons, local fields, phonons or spin–orbit coupling", "program": "dft", "known_error": "We have no test on magnets, and in our tests on 54 other crystals with direct gaps over 1.2 eV, it missed the refractive index measured below the gap by 3% on average."}, "notes": ["The onsets share the error of HSE06's gap. In our tests on nine magnetic oxides of copper, HSE06's gap was always wider than the measured one, by 1.4 eV on average.", "The remaining notes are on the crystal's structure and ground state.", "r²SCAN can choose the wrong magnetic order, or give one to a crystal that really has none."], "caution": "Some of these results are doubtful; see the notes after them.", "structure": {"cell": {"a": 12.16, "b": 5.661, "c": 7.154}, "sites": [["Ba", "4c", 0.095, 0.25, 0.0687], ["Y", "4c", 0.2123, 0.25, 0.6146], ["Y", "4c", 0.4258, 0.25, 0.8962], ["Cu", "4c", 0.3394, 0.25, 0.2834], ["O", "4c", 0.3999, 0.25, 0.5816], ["O", "8d", 0.0677, 0.5073, 0.6646], ["O", "8d", 0.228, 0.005, 0.3549]], "relaxed_in": "r²SCAN", "starting_structure": "a measured one from the Crystallography Open Database"}, "values": {"refractive_index_at_long_wavelengths": 1.99, "electronic_permittivity": 3.97, "refractive_index_at_589_nm": 2.04, "refractive_index_at_589_nm_by_polarisation": {"along a": 2.07, "along b": 2.06, "along c": 1.98}, "birefringence_at_long_wavelengths": 0.075, "birefringence_at_589_nm": 0.096, "abbe_number": 29, "onset_of_direct_absorption_at_1_per_μm_eV": 3.79, "onset_above_band_gap_eV": 0.01, "onset_of_direct_absorption_at_10_per_μm_eV": 3.83, "direct_absorption_at_589_nm_per_μm": 0, "efficiency_of_an_ideal_solar_cell_0.5_μm_thick_by_direct_absorption_percent": 0.3}, "ground_state": {"method": "r²SCAN", "program": "dft", "energy_above_hull_meV_per_atom": 0, "magnetic_order": "antiferromagnetic"}, "notes_on_the_results": {"notes": ["Every transition is moved up by 2.17 eV, which makes the least direct gap 3.78 eV, as in HSE06. That is also its band gap.", "The transition across r²SCAN's least direct gap is forbidden or nearly so: its Kane energy 2|p|²/m is under 0.01 eV. No transition at that point up to 3.0 eV higher has a mean Kane energy of 1 eV. But absorption is strong just above that gap, so the transition across the least direct gap doesn't describe the edge.", "The polarisations' onsets lie close together: their spread, from where one reaches 1 per μm to where all do, is 0.07 eV.", "Up to 11 eV, the mean ε₂, smoothed, has peaks of 2.3 at 3.9 eV and 0.94 at 5.2 eV.", "The shift exceeds the gap that it corrects, so the strength of the absorption near the edge is uncertain. Where that absorption is strong, the index is uncertain too, even at long wavelengths. In a magnet one shift for all transitions is crude, and those within an ion's own shell, which colour many such crystals, are missing.", "The order of its spins splits polarisations that the given structure makes alike, so the spread of the onsets is unsure, and the birefringence may owe something to that order.", "The remaining notes are on the crystal's structure and ground state.", "Without a U, the gap in r²SCAN of a compound with moments on an open d shell can be several times too narrow."]}, "run_times": {"this_property": ["HSE06 single point with band energies (72 atoms, 4 k-points, bands at 2 k-points, spin-polarised): 1.9 min on 32 vCPUs (AMD EPYC).", "r²SCAN single point with independent-particle optics (72 atoms, 48 k-points, 331 empty bands, spin-polarised): 96 min on 32 vCPUs (AMD EPYC).", "r²SCAN single point with independent-particle optics (72 atoms, 48 k-points, 1 k-point for the optics, 221 empty bands, spin-polarised): 4.7 min on 16 vCPUs (AMD EPYC).", "Together these used 54 vCPU-hours."]}}